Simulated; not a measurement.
{"formula": "SrIr2B2", "space_group": "Fddd", "property": "Raman spectrum", "method": {"name": "harmonic modes at Γ, from force constants by perturbation theory in r²SCAN", "program": "The DFT code, with our own scripts for the modes and their symmetries", "known_error": "In our tests on 8 metals, half of 23 measured Raman lines were met within 2.1%, but three were 13 to 15% off."}, "notes": ["Only a few kinds of bond are examined in naming a mode's motion, so it may also stretch others.", "The lines' areas aren't calculated.", "The k-points can move a metal's low modes far: in our tests a denser mesh raised one by half in one metal, and made a large imaginary one real in another.", "The values leave out spin–orbit coupling."], "caution": "Some of these results are doubtful; see the notes after them.", "values": {"lines_allowed_by_symmetry": 15, "strongest_line_cm-1": null, "strongest_line_percent_of_area": null, "strongest_line_efficiency_1e-9_per_cm_per_sr": null, "total_efficiency_1e-9_per_cm_per_sr": null, "lines": [{"frequency_cm-1": 116, "symmetry": "B1g", "kinetic_energy_and_motion": "Sr 73%, Ir 25%"}, {"frequency_cm-1": 134, "symmetry": "B3g", "kinetic_energy_and_motion": "Ir 92%"}, {"frequency_cm-1": 139, "symmetry": "B2g", "kinetic_energy_and_motion": "Sr 64%, Ir 35%"}, {"frequency_cm-1": 141, "symmetry": "B1g", "kinetic_energy_and_motion": "Ir 75%, Sr 24%"}, {"frequency_cm-1": 145, "symmetry": "B3g", "kinetic_energy_and_motion": "Sr 86%"}, {"frequency_cm-1": 180, "symmetry": "B2g", "kinetic_energy_and_motion": "Ir 66%, Sr 34%"}, {"frequency_cm-1": 180, "symmetry": "Ag", "kinetic_energy_and_motion": "Ir 99%"}, {"frequency_cm-1": 195, "symmetry": "B3g", "kinetic_energy_and_motion": "Ir 91%"}, {"frequency_cm-1": 205, "symmetry": "B2g", "kinetic_energy_and_motion": "Ir 97%"}, {"frequency_cm-1": 349, "symmetry": "B3g", "kinetic_energy_and_motion": "B 98%"}, {"frequency_cm-1": 373, "symmetry": "B1g", "kinetic_energy_and_motion": "B 98%"}, {"frequency_cm-1": 479, "symmetry": "B2g", "kinetic_energy_and_motion": "B 98%; stretches Ir–B"}, {"frequency_cm-1": 548, "symmetry": "Ag", "kinetic_energy_and_motion": "B 99%; stretches Ir–B"}, {"frequency_cm-1": 687, "symmetry": "B3g", "kinetic_energy_and_motion": "B 98%; stretches Ir–B"}, {"frequency_cm-1": 796, "symmetry": "B1g", "kinetic_energy_and_motion": "B 100%; stretches Ir–B"}], "optical_modes_by_where_symmetry_allows_them": {"Raman": "2Ag + 4B1g + 4B2g + 5B3g", "infrared": "3B1u + 3B2u + 4B3u", "neither Raman nor infrared": "2Au"}}, "structure": {"origin_choice": 2, "cell": {"a": 6.064, "b": 9.42, "c": 10.707}, "sites": [["Sr", "8a", 0.125, 0.125, 0.125], ["Ir", "16g", 0.125, 0.125, 0.4941], ["B", "16f", 0.125, 0.4512, 0.125]], "relaxed_in": "r²SCAN", "starting_structure": "a measured one from the Crystallography Open Database"}, "ground_state": {"method": "r²SCAN", "program": "dft", "energy_above_hull_meV_per_atom": 0, "magnetic_order": "none"}, "notes_on_the_results": {"notes": ["In r²SCAN the crystal has no gap, so any laser would be in resonance.", "A separate calculation of its harmonic spectrum, by frozen waves, found no imaginary mode at its own wavevectors."]}, "run_times": {"this_property": ["r²SCAN DFPT Γ-point phonons with their ground state (10 atoms, 576 k-points): 13 min on 16 vCPUs (AMD EPYC)."]}}